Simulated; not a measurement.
{"formula": "SnGeO4", "space_group": "I4_1md", "property": "band gap under pressure", "method": {"name": "r²SCAN, from cells of slightly less and more volume with the shape and atoms relaxed, at 0 K", "program": "dft", "known_error": "In our tests of r²SCAN on nine mostly stiff crystals without moments, the gap's dE/d ln V was on average 1.0 eV from the measured one and its dE/dP 7 meV per GPa, though a soft crystal's error per GPa can be many times that."}, "notes": ["The slopes leave out spin–orbit coupling, which can change them.", "The remaining notes are on the crystal's structure and ground state.", "The gap of an oxide of Zn, Cd, In or tetravalent Sn in r²SCAN is often half the real one."], "values": {"gap_slope_with_pressure_meV_per_GPa": 47.5, "gap_slope_with_log_volume_eV": -10.0, "least_direct_gap_slope_with_log_volume_eV": -10.0, "hydrostatic_bulk_modulus_GPa": 211}, "structure": {"cell": {"a": 6.506, "c": 6.074}, "sites": [["Sn", "4a", 0, 0, 0], ["Ge", "4a", 0, 0, 0.497], ["O", "8b", 0, 0.1902, 0.2671], ["O", "8b", 0, 0.1944, 0.7327]], "relaxed_in": "r²SCAN", "starting_structure": "a calculated one from the Alexandria database"}, "ground_state": {"method": "r²SCAN", "program": "dft", "energy_above_hull_meV_per_atom": 50, "band_gap_eV": 1.92, "band_gap_with_spin_orbit_eV": 1.93, "magnetic_order": "none"}, "notes_on_the_results": {"notes": ["With 2% less and more volume (steps of 0.02 in ln V), and the shape and atoms relaxed, the pressure changes by +4.46 and −3.97 GPa, which is a bulk modulus of 211 GPa. Each 1% of volume changes a by 0.43% and c by 0.14%.", "The r²SCAN gap changes by +206 meV when squeezed and by −194 meV when stretched, so dE/d ln V is −10.01 eV and dE/dP is 47.5 meV per GPa.", "The gap stays direct, so the least direct gap has nearly the same slope."]}, "run_times": {"this_property": ["r²SCAN relaxation in a fixed cell, 5 runs (12 atoms, 7×7×7 k-mesh): from 6 s (1 step) to 13 s (5 steps) on 16 vCPUs (AMD EPYC), summing to 47 s.", "r²SCAN single point with band energies, 3 runs (12 atoms, bands at 36 k-points): from 10 s (72 k-points) to 11 s (4×4×4 k-mesh) on 4 vCPUs (AMD EPYC), summing to 32 s.", "Together these used 15 vCPU-minutes."]}}